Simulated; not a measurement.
{"formula": "TaTe2", "space_group": "C2/m", "property": "electron–phonon coupling and superconductivity", "method": {"name": "An attempt at harmonic phonons and their coupling to the electrons by linear response in r²SCAN, without spin–orbit coupling, and then at the isotropic Eliashberg equations, with an assumed μ* of 0.13, the conventional value (arXiv:cond-mat/9604124), which we take at the phonons' root mean square energy", "program": "dft", "known_error": "In our tests, several metals that have been made had an imaginary phonon in PBEsol, and of the 48 that didn't, three had one in r²SCAN."}, "notes": ["The DFT code relaxed the crystal again in r²SCAN, where its volume is 4.5% larger and its cell's proportions change by 3%. Linear response gave its harmonic phonons and their coupling to the electrons, on a mesh that stands for a supercell 11 Å wide. The electrons' smearing of 0.4 eV, with which the phonons were calculated, can hide a weak charge-density wave. For the sums over the Fermi surface, the phonons and their coupling were interpolated onto a much denser mesh.", "Spin–orbit coupling is left out, which may matter with Ta.", "The second relaxation and the linear response have no dispersion forces."], "caution": "Some of these results are doubtful; see the notes after them.", "values": {"electron_phonon_coupling_lambda": null, "superconducting_temperature_K": null}, "structure": {"cell": {"a": 14.876, "b": 3.662, "c": 9.475, "beta": 111.43}, "sites": [["Ta", "2a", 0, 0, 0], ["Ta", "4i", 0.3611, 0, 0.71], ["Te", "4i", 0.0058, 0, 0.3064], ["Te", "4i", 0.295, 0, 0.3804], ["Te", "4i", 0.3525, 0, 0.986]], "relaxed_in": "r²SCAN+rVV10", "starting_structure": "a measured one from the Crystallography Open Database"}, "ground_state": {"method": "r²SCAN+rVV10", "program": "dft", "energy_above_hull_meV_per_atom": 0, "magnetic_order": "none"}, "notes_on_the_results": {"notes": ["No value is given. In r²SCAN it has an imaginary harmonic phonon, of 2.6i meV at q = (1, 0.2, 0) in the reciprocal axes of the cell that is given. The crystal may distort, or be held by its atoms' own motion, or the functional may be wrong. A mode this small can also come from too few k-points. In that phonon, Ta has 64% of the atoms' mean square displacement and Te 36%. That displacement is 77% along b and 23% in the plane of a and c. Of the mean square motion between Ta and its nearest neighbours (Te), 11% is along the bonds and the rest across them. The run stops at the first phonon past about 2.5i meV, so any that it hadn't reached may be more strongly imaginary. There were 2 runs, in which the phonons' mesh, the k-points and the Fermi surface's mesh stood for supercells of the following widths. At 11, 33 and 88 Å, some phonons came out imaginary between the calculated wavevectors, and λ was 0.51. At 13, 27 and 107 Å, a calculated phonon was imaginary, at 2.6i meV. The last run that gave numbers is the one at 11, 33 and 88 Å.", "The run's numbers follow all the same. They may be far off.", "Coupling: λ = 0.51, with 0.37 states per eV per atom at r²SCAN's Fermi level. The phonons that couple have a logarithmic mean of 7.4 meV and a root mean square of 10.8 meV, so λ⟨ω²⟩ = 60 meV². That product goes inversely as the mass of the atoms that move, so it weighs light atoms most, and compares the strength of scattering only between crystals of like masses. The highest phonon is 28.6 meV.", "Phonons under 7.1 meV give half of λ. By wavevector, the 33% of the zone that couples most strongly gives half. The three lowest of the 27 branches give 43%. By the atoms that move, Ta gives 0.23 and Te gives 0.28.", "Transition: the isotropic Eliashberg equations give 0.56 K with an assumed repulsion of μ* = 0.13 at the phonons' root mean square energy, 0.97 K with 0.10 and 0.29 K with 0.16. McMillan's formula gives 0.68 K, and Allen and Dynes's 0.69 K.", "The anisotropic equations, which let the gap vary over the Fermi surface as it can in a clean crystal, and follow the density of states away from the Fermi level, give 0.79 K. At a quarter of that temperature, the middle 90% of the states at the Fermi level have gaps of 0.064 to 0.155 meV, a spread of 87% of their mean. With a transition under 1 K, that spread is unsure, and isn't among the values.", "The coupling makes the electrons 1 + λ = 1.51 times as heavy, and with that their heat capacity over the temperature is γ = 3.97 mJ/(mol K²) per formula unit. The bands alone give a plasma energy of E = 2.2 eV and a Fermi speed of v = 0.38 × 10⁶ m/s, in the mean over directions. Without defects, the London penetration depth is then ħc√(1 + λ)/E = 109 nm. Mitrović's fit gives a superconducting gap of Δ = 0.086 meV for the isotropic transition, and so a coherence length of ħv/(πΔ(1 + λ)) = 607 nm.", "With an eighth of the points on the mesh for the Fermi surface, λ comes out 1% higher, and the transition within 0.1 K. The full mesh's density of states is within 3% of the converged one. These numbers are from the run at 11, 33 and 88 Å. The phonons were calculated directly at none of the wavevectors that would double the primitive cell, so an instability there could be missed. The usual correction of the interpolated phonons, from a finer mesh of k-points, couldn't be had, so they are interpolated plainly, which can put λ a fifth or more off."]}, "run_times": {"this_property": ["r²SCAN single point (9 atoms, 60 k-points): 5 s on 4 vCPUs (AMD EPYC 9R45).", "r²SCAN relaxation (9 atoms, 180 k-points, 7 steps): 81 s on 4 vCPUs (Intel Xeon Platinum 8259CL).", "r²SCAN relaxation (9 atoms, 400 k-points, 4 steps): 3 s on one H100 GPU.", "r²SCAN DFPT electron–phonon coupling with its ground state, Boltzmann resistivity and Eliashberg equations (9 atoms, 243 k-points, 9-point q-mesh, 4,608-point fine k- and q-mesh): 1.7 h on 60 vCPUs (AMD EPYC).", "r²SCAN DFPT electron–phonon coupling with its ground state, Boltzmann resistivity and Eliashberg equations, stopped early after an imaginary phonon (9 atoms, 80 k-points, 10-point q-mesh): 9.2 min on 60 vCPUs (AMD EPYC).", "Together these used 109 vCPU-hours and 3 s of an H100."]}}